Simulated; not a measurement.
{"material": "amorphous In₅₉Ga₂₄Al₁₇ oxide", "family": "amorphous oxide semiconductors", "design": {"base": "In", "second": "Ga", "second_percent": 24, "third": "Al", "third_percent": 17, "fourth": null, "fourth_percent": 0}, "nominal_atomic_percent": {"Al": 6.8, "Ga": 9.6, "In": 23.6, "O": 60.0}, "method": "One cell of this glass, which learned potentials quenched from the melt and DFT then relaxed. One cell's values scatter about the glass's. Springs kept the hot anions from pairing. So fast a quench leaves more disorder than a real glass has, and the composition may really crystallise or unmix. VASP then calculated the cells in r²SCAN+rVV10 at one k-point, without spin. A cell counts as relaxed if no force is over 0.15 eV/Å. A learned potential proposes how the ions follow a strain or a field, and directions in which it slides are pinned. That can leave one cell's modulus a fifth too high. The moduli are Voigt's averages, an upper bound. Neighbours are counted within 1.32 times the cation's usual distance to its three nearest anions, and their means are over the cations. The mean bond length averages each kind of bond's median. The formation energy is from the elements' crystals and molecules, whose runs had their own cutoff and k-meshes, with no correction. The electrons' responses are plain r²SCAN's. ε∞ is from our DFT code, by perturbation theory on a 3×3×3 mesh, with the cells as VASP had relaxed them. The ions' part of κ is VASP's, with Born charges from a finite field at one k-point. The spectrum is VASP's, of independent electrons on a 3×3×3 mesh, with the empty bands raised by HSE06's shift. Tauc's line is fitted where α is 30,000 to 200,000 per cm, and no gap is given where it ends well below the cells' lowest transitions. The index is at 633 nm, from our DFT code's ε∞, with that spectrum's dispersion.", "check_against_measurements": {"summary": "Against measurements on dense films and bulk glasses of oxides and oxynitrides, this method's mean error, and its root-mean-square error in a change, were: density 1% low and 5% (45 cases); Young's modulus 18% low and 21% (29 cases); index 1% high and 3% (34 cases); dielectric constant κ 3% low and 37% (76 cases); Tauc gap 13% low and 23% (31 cases, and 1 with no value). Over amorphous materials of all sorts, they were 1% high and 2% for 50 bond lengths, and 1% high and 13% for 53 coordination numbers. No formation energy or thermal conductivity was compared. Those cases had ε∞ from VASP's finite field at one k-point, so the index and κ with our DFT code's ε∞ haven't been compared with measurements.", "properties": {"density": {"bar": "met", "least_change_taken_as_resolved": "12%"}, "Young's modulus": {"bar": "missed, with an error in a change of 21% (23% among films), against a bar of 11% and 64% for predicting no change", "least_change_taken_as_resolved": "26%"}, "refractive index": {"bar": "missed, with an error in a change of 4.1% among films, against a bar of 3.5% and 19% for predicting no change", "least_change_taken_as_resolved": "7%"}, "dielectric constant κ": {"bar": "missed, with an error in a change of 37% (45% among films), against a bar of 15% and 90% for predicting no change", "least_change_taken_as_resolved": "57%"}, "mean bond length": {"bar": "missed, with an error in a change of 2.7% among films, against a bar of 2% and 22% for predicting no change", "least_change_taken_as_resolved": "4%"}, "mean coordination number": {"bar": "missed, with an error in a change of 13% (15% among films), against a bar of 10% and 69% for predicting no change", "least_change_taken_as_resolved": "17%"}}}, "atoms_in_the_cell": {"Al": 6, "Ga": 10, "In": 24, "O": 60}, "density_g_per_cm3": 6.176, "youngs_modulus_gpa": 131.203, "mean_coordination": 5.4, "mean_bond_length_angstrom": 2.06, "formation_energy_ev_per_atom": -2.072, "static_dielectric_constant": 14.41, "refractive_index": 2.048, "bulk_modulus_gpa": 123.522, "shear_modulus_gpa": 49.586, "electronic_dielectric_constant": 4.027, "hse06_gap_between_levels_at_gamma_ev": 2.851, "failures": [], "structure_from_the_learned_potential": {"cubic_cell_side_angstrom": 10.739, "positions_angstrom": {"Al": [[1.214, 9.18, 5.214], [6.0, 6.212, 10.15], [3.387, 7.236, 6.779], [10.645, 0.177, 10.18], [5.91, 3.823, 8.806], [5.457, 0.824, 3.796]], "Ga": [[5.253, 5.686, 2.332], [8.052, 1.844, 6.368], [1.771, 8.483, 9.69], [6.613, 7.609, 7.148], [3.409, 8.013, 1.345], [3.133, 4.01, 10.489], [10.153, 3.27, 8.895], [4.419, 8.954, 9.062], [8.297, 0.646, 1.495], [1.933, 6.754, 4.233]], "In": [[5.087, 1.198, 7.062], [8.478, 5.33, 1.042], [7.702, 0.986, 9.375], [2.256, 4.264, 7.011], [2.585, 3.978, 2.955], [10.402, 8.362, 2.108], [2.523, 1.076, 9.061], [8.269, 4.872, 7.187], [2.577, 1.79, 5.231], [0.141, 2.606, 1.087], [0.728, 5.699, 10.519], [6.697, 8.5, 1.63], [4.582, 8.496, 4.221], [10.302, 4.452, 4.539], [7.912, 6.824, 4.389], [9.079, 8.131, 9.912], [2.897, 0.559, 1.712], [10.676, 6.831, 7.17], [5.189, 4.623, 5.629], [7.972, 10.119, 4.254], [7.633, 3.297, 3.535], [10.633, 1.346, 4.18], [9.06, 9.629, 7.061], [5.491, 2.772, 0.955]], "O": [[7.192, 10.243, 0.549], [7.492, 7.152, 0.146], [9.894, 2.898, 3.006], [10.001, 6.692, 0.904], [3.5, 9.315, 10.643], [9.494, 6.07, 5.614], [10.235, 4.821, 7.898], [1.241, 10.161, 9.206], [5.843, 4.414, 3.694], [4.088, 4.324, 1.581], [4.002, 5.575, 6.994], [1.333, 0.123, 5.0], [9.832, 4.108, 10.616], [4.711, 4.762, 9.728], [2.968, 7.981, 8.321], [7.071, 0.525, 7.34], [6.098, 7.167, 3.269], [1.701, 6.205, 6.166], [6.479, 4.894, 0.951], [3.518, 6.714, 3.192], [6.818, 5.997, 6.125], [4.365, 0.665, 5.169], [1.088, 5.333, 3.463], [1.901, 1.98, 3.129], [1.612, 4.123, 0.975], [0.514, 1.889, 9.315], [8.593, 5.195, 3.163], [6.187, 2.349, 9.753], [8.466, 8.347, 2.968], [9.307, 1.334, 0.129], [3.457, 2.142, 10.654], [5.759, 7.683, 8.9], [0.733, 3.011, 5.619], [7.67, 8.669, 5.718], [7.286, 2.157, 1.86], [9.239, 0.532, 5.674], [8.451, 7.669, 7.943], [6.039, 9.913, 3.394], [4.291, 10.679, 8.457], [4.998, 7.099, 0.864], [6.93, 1.459, 4.585], [4.635, 1.495, 2.422], [9.375, 0.122, 2.897], [5.857, 3.217, 7.114], [1.861, 7.404, 0.545], [1.026, 0.718, 0.874], [1.932, 4.556, 9.124], [2.735, 8.286, 5.373], [7.061, 5.157, 8.92], [0.113, 8.789, 6.487], [3.056, 2.206, 7.327], [0.279, 7.359, 9.158], [0.751, 8.192, 3.798], [3.339, 3.773, 4.965], [8.594, 2.608, 8.098], [8.443, 3.469, 5.522], [10.15, 9.413, 0.412], [4.995, 8.058, 6.288], [3.402, 9.401, 2.599], [9.205, 10.279, 8.99]]}}, "structure_relaxed_by_dft": {"cubic_cell_side_angstrom": 10.714, "positions_angstrom": {"Al": [[1.214, 9.169, 5.216], [5.981, 6.184, 10.126], [3.372, 7.21, 6.793], [10.629, 0.189, 10.117], [5.905, 3.805, 8.771], [5.454, 0.832, 3.774]], "Ga": [[5.232, 5.679, 2.336], [8.002, 1.848, 6.331], [1.748, 8.471, 9.71], [6.597, 7.585, 7.146], [3.386, 7.979, 1.409], [3.13, 4.006, 10.463], [10.129, 3.252, 8.857], [4.404, 8.92, 9.081], [8.299, 0.611, 1.467], [1.93, 6.742, 4.242]], "In": [[5.074, 1.167, 7.05], [8.458, 5.309, 1.028], [7.677, 0.982, 9.344], [2.227, 4.246, 6.987], [2.573, 3.967, 2.939], [10.413, 8.331, 2.089], [2.525, 1.073, 9.041], [8.256, 4.859, 7.16], [2.598, 1.778, 5.205], [0.131, 2.6, 1.101], [0.714, 5.684, 10.49], [6.67, 8.469, 1.625], [4.584, 8.531, 4.258], [10.273, 4.456, 4.54], [7.898, 6.823, 4.377], [9.034, 8.137, 9.901], [2.899, 0.55, 1.686], [10.65, 6.83, 7.168], [5.181, 4.606, 5.61], [7.977, 10.093, 4.223], [7.625, 3.296, 3.504], [10.614, 1.359, 4.185], [9.014, 9.622, 7.038], [5.478, 2.775, 0.957]], "O": [[7.197, 10.18, 0.497], [7.465, 7.123, 0.151], [9.856, 2.902, 3.0], [9.967, 6.674, 0.901], [3.48, 9.302, 10.673], [9.475, 6.082, 5.602], [10.236, 4.804, 7.855], [1.244, 10.134, 9.15], [5.829, 4.394, 3.671], [4.066, 4.33, 1.562], [3.988, 5.548, 6.974], [1.337, 0.137, 5.016], [9.804, 4.093, 10.575], [4.71, 4.752, 9.686], [2.957, 7.925, 8.352], [7.054, 0.489, 7.32], [6.069, 7.169, 3.288], [1.696, 6.191, 6.164], [6.461, 4.863, 0.948], [3.505, 6.714, 3.173], [6.797, 5.977, 6.109], [4.368, 0.599, 5.15], [1.082, 5.32, 3.461], [1.876, 1.967, 3.107], [1.593, 4.111, 0.969], [0.516, 1.862, 9.224], [8.565, 5.2, 3.148], [6.168, 2.34, 9.729], [8.459, 8.334, 2.938], [9.293, 1.346, 0.104], [3.466, 2.134, 10.632], [5.744, 7.646, 8.9], [0.749, 3.018, 5.618], [7.628, 8.658, 5.688], [7.247, 2.093, 1.868], [9.216, 0.544, 5.649], [8.422, 7.654, 7.928], [6.051, 9.913, 3.346], [4.289, 10.642, 8.462], [4.977, 7.075, 0.862], [6.903, 1.481, 4.592], [4.6, 1.525, 2.435], [9.392, 0.126, 2.879], [5.872, 3.189, 7.081], [1.813, 7.402, 0.611], [1.047, 0.734, 0.817], [1.931, 4.553, 9.098], [2.728, 8.269, 5.392], [7.06, 5.136, 8.9], [0.093, 8.783, 6.473], [3.081, 2.193, 7.302], [0.261, 7.345, 9.154], [0.749, 8.185, 3.802], [3.345, 3.753, 4.933], [8.554, 2.603, 8.062], [8.437, 3.477, 5.491], [10.149, 9.407, 0.404], [4.973, 8.053, 6.305], [3.393, 9.401, 2.646], [9.195, 10.27, 8.961]]}}, "run_times": ["r²SCAN response to a field in our DFT code, 4 runs (100 atoms): 25 to 35 s each on one H100."]}